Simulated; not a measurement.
{"formula": "Fe2Ni5Pt5", "space_group": "C2/m", "property": "Bader charges", "method": {"name": "r²SCAN, with Bader's analysis of the density", "program": "our DFT code", "known_error": "In our tests on over 100 crystals, our DFT code's and VASP's mean charges of an element differed by 0.01 e in the median, and by about 0.3 e at most, in perchlorates, where our DFT code's match a calculation with all the electrons."}, "notes": ["Sites are numbered by element in the order of the structure's list, and are given only where an element's atoms differ by 0.05 e or more.", "A Bader charge is not an oxidation state: in a salt it's usually smaller, and in an alloy it also counts how the atoms share the space.", "Our own script averages the atoms' charges, and gives any maximum of the density on a bond between two like atoms of a non-metal or metalloid to those atoms.", "Electrons between the atoms, as in an electride, count as an atom's unless the density has a maximum there.", "The values leave out spin–orbit coupling.", "The remaining notes are on the crystal's structure and ground state.", "r²SCAN puts the magnetic metals Cr, Fe and Co too low in energy beside many of their compounds, so one that has been made can seem unstable, most of all where that element is among its competing phases.", "r²SCAN can give a metal moments that are too large, or that the real one lacks, and can choose the wrong order."], "structure": {"cell": {"a": 11.457, "b": 3.689, "c": 8.329, "beta": 117.49}, "sites": [["Fe", "4i", 0.3412, 0, 0.005], ["Ni", "2a", 0, 0, 0], ["Ni", "4i", 0.0869, 0, 0.7622], ["Ni", "4i", 0.1665, 0, 0.4988], ["Pt", "2d", 0, 0.5, 0.5], ["Pt", "4i", 0.2516, 0, 0.2395], ["Pt", "4i", 0.4194, 0, 0.7526]], "relaxed_in": "r²SCAN", "starting_structure": "a calculated one from the Alexandria database"}, "values": {"mean_charges_e": {"Fe": 0.78, "Ni": 0.27, "Pt": -0.58}, "charges_of_unlike_sites_e": {"Ni1": 0.2, "Ni2": 0.21, "Ni3": 0.36, "Pt1": -0.41, "Pt2": -0.65, "Pt3": -0.6}, "mean_basin_volumes_Å3": {"Fe": 9.8, "Ni": 10.5, "Pt": 16.8}}, "ground_state": {"method": "r²SCAN", "program": "our DFT code", "energy_above_hull_meV_per_atom": 46, "magnetic_order": "ferromagnetic"}, "run_times": {"this_property": ["Our DFT code, r²SCAN single point with Bader charges (12 atoms, 675 k-points, spin-polarised): 74 s on 16 vCPUs (AMD EPYC)."]}}